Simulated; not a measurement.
{"formula": "Cu2(OH)3Cl", "space_group": "P2_1/c", "property": "refractive index and optical absorption", "method": {"name": "r²SCAN by independent particles, moved to HSE06's gap, without excitons, local fields, phonons or spin–orbit coupling", "program": "dft", "known_error": "We have no test on magnets, and in our tests on 54 other crystals with direct gaps over 1.2 eV, it missed the refractive index measured below the gap by 3% on average."}, "notes": ["The onsets share the error of HSE06's gap. In our tests on nine magnetic oxides of copper, HSE06's gap was always wider than the measured one, by 1.4 eV on average.", "Coordinates of k are in the reciprocal axes of the conventional cell.", "The remaining notes are on the crystal's structure and ground state.", "r²SCAN can choose the wrong magnetic order, or give one to a crystal that really has none."], "caution": "Some of these results are doubtful; see the notes after them.", "structure": {"cell": {"a": 6.155, "b": 6.86, "c": 10.025, "beta": 116.94}, "sites": [["Cu", "2a", 0, 0, 0], ["Cu", "2b", 0.5, 0, 0], ["Cu", "4e", 0.0095, 0.2315, 0.2523], ["O", "4e", 0.1414, 0.5222, 0.7239], ["O", "4e", 0.2175, 0.6743, 0.46], ["O", "4e", 0.2658, 0.2104, 0.9478], ["H", "4e", 0.2665, 0.7124, 0.0272], ["H", "4e", 0.3046, 0.185, 0.5207], ["H", "4e", 0.3199, 0.5232, 0.7695], ["Cl", "4e", 0.3115, 0.5083, 0.1877]], "relaxed_in": "r²SCAN", "starting_structure": "a measured one from the Crystallography Open Database"}, "values": {"refractive_index_at_long_wavelengths": 1.82, "electronic_permittivity": 3.32, "refractive_index_at_589_nm": 1.87, "refractive_index_at_589_nm_by_polarisation": {"at 29° from c": 1.82, "along b": 1.88, "at 56° from a": 1.9}, "birefringence_at_long_wavelengths": 0.069, "birefringence_at_589_nm": 0.085, "abbe_number": 24, "onset_of_direct_absorption_at_1_per_μm_eV": 3.88, "onset_above_band_gap_eV": 0.04, "onset_of_direct_absorption_at_10_per_μm_eV": 4.22, "direct_absorption_at_589_nm_per_μm": 0, "efficiency_of_an_ideal_solar_cell_0.5_μm_thick_by_direct_absorption_percent": 0.1}, "measured": ["Measured: refractive index 1.842 (clinoatacamite, at 589 nm, least principal value).", "Measured: refractive index 1.842 (clinoatacamite, at 589 nm, middle principal value).", "Measured: refractive index 1.848 (clinoatacamite, at 589 nm, greatest principal value).", "Measured on Cu2(OH)3Cl (atacamite, Pnma): size of the birefringence 0.049 (at 589 nm, gamma minus alpha).", "Measured on Cu2Cl(OH)3 (atacamite, Pnma): size of the birefringence 0.047 (single crystal, at 589 nm)."], "ground_state": {"method": "r²SCAN", "program": "dft", "energy_above_hull_meV_per_atom": 0, "magnetic_order": "antiferromagnetic"}, "notes_on_the_results": {"notes": ["Every transition is moved up by 2.65 eV, which makes the least direct gap 3.87 eV, as in HSE06. The band gap in HSE06 is 3.84 eV, and without phonons nothing is absorbed between the two.", "The transition across r²SCAN's least direct gap, at a point near k = (0.02, 0.5, −0.21), is forbidden or nearly so: its Kane energy 2|p|²/m is under 0.01 eV. No transition at that point up to 3.0 eV higher has a mean Kane energy of 1 eV.", "The polarisations' onsets lie close together: their spread, from where one reaches 1 per μm to where all do, is 0.04 eV.", "Up to 11 eV, the mean ε₂, smoothed by 0.1 eV, has peaks of 2.1 at 4.5 eV and 1.8 at 6.0 eV.", "The shift exceeds the gap that it corrects, so the strength of the absorption near the edge is uncertain. Where that absorption is strong, the index is uncertain too, even at long wavelengths. In a magnet one shift for all transitions is crude, and those within an ion's own shell, which colour many such crystals, are missing.", "The remaining notes are on the crystal's structure and ground state.", "Without a U, the gap in r²SCAN of a compound with moments on an open d shell can be several times too narrow."]}, "run_times": {"this_property": ["HSE06 single point with band energies (36 atoms, 24 k-points, bands at 7 k-points, spin-polarised): 70 s on 16 vCPUs (AMD EPYC).", "r²SCAN single point with independent-particle optics (36 atoms, 96 k-points, 24-point k-mesh for the optics, 222 bands, k·p interpolation between the k-points, spin-polarised): 2.3 min on 16 vCPUs (Intel Xeon).", "r²SCAN single point with independent-particle optics (36 atoms, 96 k-points, 1 k-point for the optics, 44 empty bands, spin-polarised): 2.1 min on 16 vCPUs (Intel Xeon).", "Together these used 89 vCPU-minutes."]}}